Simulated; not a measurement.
{"formula": "NaInSnS4", "space_group": "I-4", "property": "point defect", "of": {"defect": "Er on Na's site"}, "method": {"name": "r²SCAN+rVV10 supercell at one k-point, searched from several starting structures in PBEsol, corrected for its size, and set against HSE06's band edges, with the 4f electrons of Er held in the core, as many as Er³⁺ has", "program": "VASP 6.6.1, with our DFT code for the band edges and the permittivity, and pydefect 0.10.1 for the correction", "known_error": "This sort of defect wasn't checked systematically, but donors' levels deeper than 0.1 eV were 0.4 eV from measured ones on average, and anion vacancies' 0.6 eV; any level at which the 4f shell of Er gains or loses an electron is missing, and so is any charge that needs one; formation energies were 0.5 eV off for Schottky and Frenkel pairs, nearly all in halides, and a like calculation of neutral oxygen vacancies was 0.8 eV off."}, "notes": ["Charges from +2 to 0 were calculated, in a supercell of 56 atoms whose images lie 12.8 Å apart. There, at one mean-value k-point, away from Γ, VASP relaxed seven defect structures with PBEsol, and then, with r²SCAN+rVV10, the best at each charge that the defect held. A relaxation stops, often at its first step in the second functional, once it is predicted to gain under 4 meV more in the first or 8 meV in the second, and that gain is counted. One that runs out of steps may have up to 50 meV left. The size correction (after Kumagai and Oba) uses a static permittivity of 7.5 to 9.8 by axis.", "Only the nearest neighbours are listed, so longer bonds may be left out.", "The remaining notes are on the crystal's structure and ground state.", "The gap in r²SCAN+rVV10 is typically 20 to 30% too narrow, by our tests."], "caution": "Some of these results are doubtful; see the notes after them.", "structure": {"cell": {"a": 6.399, "c": 8.996}, "sites": [["Na", "2a", 0, 0, 0], ["In", "2c", 0, 0.5, 0.25], ["Sn", "2b", 0, 0, 0.5], ["S", "8g", 0.2242, 0.2227, 0.3563]], "relaxed_in": "r²SCAN+rVV10", "starting_structure": "a calculated one from the Alexandria database"}, "values": {"stable_charges": null, "transition_levels": null, "formation_energy_with_fermi_level_at_valence_band_top_eV": null, "formation_energy_with_fermi_level_in_mid_gap_eV": null}, "ground_state": {"method": "r²SCAN+rVV10", "program": "our DFT code", "energy_above_hull_meV_per_atom": 81, "magnetic_order": "none"}, "notes_on_the_results": {"notes": ["The band edges are HSE06's, by our DFT code, 3.2 eV apart. Aligned by the mean electrostatic potential, HSE06's valence-band top lies 0.39 eV below r²SCAN+rVV10's, and its conduction-band bottom 0.19 eV above r²SCAN+rVV10's, whose gap is 2.60 eV with the supercell's settings. These values leave out spin–orbit coupling, which hardly changes the ground state's gap. Unless it is said below, a deep level stays put while those edges move, so its depth changes by that edge's shift.", "The defect's levels aren't settled, since at a charge of 0 the whole cell rearranged. Started from the same rearrangement, the perfect supercell gains nothing that matters in PBEsol, so the rearrangement is the defect's own, and reaches too far for this cell.", "The study goes on without counting those runs of the defect, so none of the numbers below is settled. That leaves no calculated state at a charge of 0, though one there may be stable. It may lie far lower, so any formation energy below may be far too high, and any charge beyond those that were calculated is a guess. As the Fermi level rises through the gap, the defect's charge goes from +2 to +1, then 0. (+2/+1) lies 1.98 eV above the valence-band top and 1.19 eV below the conduction-band bottom: its electron traps itself on and around one Sn (one with 4 S neighbours). That comes from the closed shell's own orbital, counted from the band edge, which avoids the self-interaction that spreads such a carrier. This level moves with that edge, so HSE06's shift is no part of its depth. In our tests an electron that spreads this far over its neighbours came out up to 1 eV deeper than in HSE06, where that charge often wasn't stable. (+1/0) isn't settled: at a charge of 0, a state that holds its electron may be missing. It isn't known whether the defect can turn negative.", "At a charge of +2, it has 6 S at 2.71 to 2.95 Å, where Na had 4 S at 2.82 Å, and lies 0.5 Å off the site. At a charge of +1 the defect has the trapped electron. 35% of its orbital is on one Sn, with 47% in all on four S and 8% on one Er, up to 4.7 Å away. The Sn's 4 bonds to S, of 2.39 to 2.45 Å, lengthen by between 0.08 and 0.24 Å. The Sn moves 0.37 Å relative to those neighbours.", "Formation energy, not settled: 0.75 eV with the Fermi level in mid-gap (−2.43 eV at the valence-band top and 2.66 eV or less at the conduction-band bottom), under the conditions of growth that favour the defect most, with chemical potentials, counted from the elements at 0 K, of −5.32 eV for Er and −2.31 eV for Na, in equilibrium with solid SnS₂ from the Materials Project, solid Na₃In₃SnS₈ from Alexandria, solid Sn₂S₃ from the Materials Project, solid NaErS₂ from the Materials Project and solid NaIn₃S₅ from the Materials Project. Where the energy is below zero, the defect would form until it had moved the Fermi level. These energies put the crystal 79 meV per atom above its competing phases of other formulas, so it is taken as level with them, which narrows the chemical potentials' range or fixes them.", "At a charge of +1 the defect can capture a hole from the valence-band top, which frees 1.98 eV. Its luminescence isn't settled, since its levels aren't, so these numbers are only for information. The atoms then move, by 10.0 amu^½ Å in mass-weighted distance, and give 1.00 eV to phonons, so the emission peaks at 0.98 eV. Of that relaxation, 0.11 eV is the correction for the cell's size, mostly for the ions' polarisation beyond it. The motion and its forces are only those within the cell. By the forces that set off that motion, the phonons' mean energy is 25 meV, and so the Huang–Rhys factor is 39. That makes the band 0.38 eV wide at half its height in the cold, and 0.56 eV at 300 K. The two states' parabolas cross 0.24 eV up, which is the classical barrier to capture without light. Any error in HSE06's gap passes into these energies.", "At a charge of +2 and 0 at least one starting structure didn't settle, or rearranged the whole cell, and is left out. The 4f electrons of Er are held in the core, so any band edge, level or trapping that they would bring is left out.", "These further numbers aren't settled. A state at a charge of 0 isn't counted, since the whole cell rearranged. If it is counted, then by r²SCAN+rVV10's own states, at +2, +1 and 0, without the trapped one, the metastable (+1/0) lies 1.44 eV below the conduction-band bottom, and (+2/0) lies 1.06 eV below the conduction-band bottom.", "The remaining notes are on the crystal's structure and ground state.", "The crystal lies 81 meV per atom above another structure of this formula, one from our own calculations in space group P2/m."]}, "run_times": {"this_property": ["Our DFT code, r²SCAN single point, 2 runs (7 atoms): 8 s (4×4×4 k-mesh) and 12 s (192 k-points) on 4 vCPUs (Intel Xeon).", "Our DFT code, r²SCAN single point with band energies, 3 runs (7 atoms): from 6 s (4×4×4 k-mesh, bands at 3 k-points) to 17 s (4×4×4 k-mesh, bands at 75 k-points) on 4 vCPUs (Intel Xeon), summing to 31 s.", "Our DFT code, HSE06 single point with band energies (7 atoms, 4×4×4 k-mesh, bands at 2 k-points): 33 s on 16 vCPUs (Intel Xeon).", "Our DFT code, r²SCAN DFPT Γ-point phonons, permittivity and Born charges with their ground state (7 atoms, 75 k-points, further k-points of its own for the field's response): 21 s on 16 vCPUs (Intel Xeon).", "pydefect, finite-size charge corrections, 14 runs: 2 to 3 s each on 4 vCPUs, summing to 35 s.", "Its runs, timed or not, include those on the perfect crystal, and any on an element, but not those behind its hull of competing phases."]}}